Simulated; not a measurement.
{"formula": "ThRu2B2", "space_group": "Fddd", "property": "Bader charges", "method": {"name": "r²SCAN, with Bader's analysis of the density", "program": "our DFT code", "known_error": "In our tests on over 100 crystals, our DFT code's and VASP's mean charges of an element differed by 0.01 e in the median, and by about 0.3 e at most, in perchlorates, where our DFT code's match a calculation with all the electrons."}, "notes": ["A Bader charge is not an oxidation state: in a salt it's usually smaller, and in an alloy it also counts how the atoms share the space.", "Our own script averages the atoms' charges, and gives any maximum of the density on a bond between two like atoms of a non-metal or metalloid to those atoms.", "Electrons between the atoms, as in an electride, count as an atom's unless the density has a maximum there.", "The values leave out spin–orbit coupling."], "structure": {"origin_choice": 2, "cell": {"a": 6.532, "b": 9.023, "c": 10.087}, "sites": [["Th", "8a", 0.125, 0.125, 0.125], ["Ru", "16g", 0.125, 0.125, 0.4878], ["B", "16f", 0.125, 0.443, 0.125]], "relaxed_in": "r²SCAN", "starting_structure": "a calculated one from the Materials Project"}, "values": {"mean_charges_e": {"Th": 1.85, "Ru": -0.53, "B": -0.39}, "mean_basin_volumes_Å3": {"Th": 21.3, "Ru": 17.0, "B": 9.5}}, "ground_state": {"method": "r²SCAN", "program": "our DFT code", "energy_above_hull_meV_per_atom": 0, "magnetic_order": "none"}, "run_times": {"this_property": ["Our DFT code, r²SCAN single point with Bader charges (10 atoms, 576 k-points): 44 s on 4 vCPUs (AMD EPYC)."]}}